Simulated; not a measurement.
{"formula": "Dy(OH)3", "space_group": "P6_3/m", "property": "orbital make-up of the electronic states", "method": {"name": "r²SCAN, with Löwdin's projections of the states", "program": "our DFT code", "known_error": "In our tests on 61 crystals, our DFT code and VASP agreed within 0.05 eV on a centre and 1 point on a share nine times in ten, but another choice of orbitals often changes a share by 10 to 60% of itself, and typically moves a centre by 0.1 eV, or by 0.3 for an early metal's d and 0.7 for a metal's p."}, "notes": ["Our DFT code projects the states on free atoms' orbitals, made orthogonal by Löwdin's method, and our own script averages over energy, so counts and shares are approximate.", "A shell's centre is the mean energy of the middle 80% of its filled states, over all its element's atoms, and its marks are the means around their 10% and 90% points. Its count includes its share of the bonds, so a formally empty shell has one too.", "What a shell has below the lowest energy that is counted, as in the 2s bands of N, O and F, is left out, so its count can be short.", "Energies are from the valence-band top, and states are counted down to −12 eV. A shell may have gaps between its marks, so its centre is a mean and needn't be a level. Weight in a distant band can pull a mark far out, and the centre too.", "The shares of the highest filled and the lowest empty state are means over any states that are degenerate with them. Those within 0.3 eV can differ, since a flatter band nearby can outweigh that state.", "The d shell of Dy is wide enough to take in part of the neighbours' states, so its weight in the filled states can be too high.", "The remaining notes are on the crystal's structure and ground state.", "Dy is calculated as trivalent, with its 4f electrons held in the core, so their moment and levels are left out. Its PAW file is pslibrary's, regenerated with an added f projector that was set by agreement with VASP.", "The gap in r²SCAN is usually too narrow, but the 4f levels that are left out, above all Pr's and Tb's, can really lie inside a wide gap, and make the real one narrower still."], "caution": "Some of these results are doubtful; see the notes after them.", "structure": {"cell": {"a": 6.253, "c": 3.527}, "sites": [["Dy", "2c", "1/3", "2/3", 0.25], ["O", "6h", 0.3955, 0.0837, 0.25], ["H", "6h", 0.2762, 0.1381, 0.25]], "relaxed_in": "r²SCAN", "starting_structure": "a measured one from the Crystallography Open Database"}, "values": {"filled_shells": {"Dy 5d": {"electrons_per_atom": 1.2, "centre_eV": -2.93, "lower_mark_eV": -5.9, "upper_mark_eV": -1.2}, "O 2p": {"electrons_per_atom": 5.0, "centre_eV": -2.57, "lower_mark_eV": -5.8, "upper_mark_eV": -0.8}, "H 1s": {"electrons_per_atom": 0.3, "centre_eV": -5.38, "lower_mark_eV": -6.1, "upper_mark_eV": -3.8}}, "shares_within_0.3_eV_of_the_valence_band_top_percent": {"O 2p": 98, "the rest": 2}, "shares_within_0.3_eV_of_the_conduction_band_bottom_percent": {"H 1s": 42, "O 2p": 14, "the rest": 44}, "shares_of_the_highest_filled_state_percent": {"O 2p": 98, "the rest": 2}, "shares_of_the_lowest_empty_state_percent": {"H 1s": 41, "O 2p": 11, "the rest": 48}}, "ground_state": {"method": "r²SCAN", "program": "our DFT code", "energy_above_hull_meV_per_atom": 0, "magnetic_order_without_4f_moments": "none"}, "notes_on_the_results": {"notes": ["The rest of the states lies in shells that aren't named, such as most elements' outer s, or in no orbital, as between the atoms. At the conduction-band bottom it is so large that the named shells are a poor description. Most metals' empty p shells aren't projected on, so their neighbours' counts and shares take in part of that weight.", "The remaining notes are on the crystal's structure and ground state.", "Learned potentials relaxed some other structures of this formula and put them higher, and DFT didn't calculate them, so one may still be lower."]}, "run_times": {"this_property": ["Our DFT code, r²SCAN single point with density of states (14 atoms, 175 k-points, 1,600-point k-mesh for the density of states): 5 s on 16 vCPUs (AMD EPYC)."]}}